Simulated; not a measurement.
{"formula": "Zr2GaC", "space_group": "R-3m", "property": "electric field gradients and quadrupole couplings", "method": {"name": "r²SCAN", "program": "dft", "known_error": "In our tests on 74 crystals, 83 quadrupole couplings of various elements lay typically 10% from the measured ones, and within 25% four times in five, though small ones can be far off."}, "notes": ["The gradients are for atoms at rest. Vzz is the tensor's principal value of largest size. A coupling is the size of eQVzz/h, for the isotope's tabulated quadrupole moment Q (Stone, IAEA, INDC(NDS)-0833, 2021)."], "caution": "Some of these results are doubtful; see the notes after them.", "structure": {"cell": {"a": 3.332, "c": 21.037}, "sites": [["Zr", "6c", 0, 0, 0.2271], ["Ga", "3a", 0, 0, 0], ["C", "3b", 0, 0, 0.5]], "relaxed_in": "r²SCAN", "starting_structure": "a calculated one from the Alexandria database"}, "values": {"sites": {"Zr": {"Vzz_1e21_V_per_m2": 3.67, "asymmetry": 0.0, "isotope": "91Zr", "quadrupole_coupling_size_MHz": 15.6, "highest_NQR_line_MHz": 4.69}, "Ga": {"Vzz_1e21_V_per_m2": -17.6, "asymmetry": 0.0, "Vzz_axis": "along c", "isotope": "69Ga", "quadrupole_coupling_size_MHz": 72.7, "highest_NQR_line_MHz": 36.3}, "C": {"Vzz_1e21_V_per_m2": 0.0}}}, "ground_state": {"method": "r²SCAN", "program": "dft", "energy_above_hull_meV_per_atom": 49, "magnetic_order": "none"}, "notes_on_the_results": {"notes": ["By Löwdin's projections, Ga's p orbital along the axis of Vzz holds 1.07 electrons, and the two across it 0.64 each on average. These counts move charge from anions to cations, so they compare only between sites with like neighbours, and to about 0.03 electron. In our tests such counts followed large changes of a gradient, but not always those of about 10%.", "At C, Vzz is under 0.005 in size, and is counted as zero.", "At Zr, a coarser mesh of k-points may change the gradient by up to a quarter, or by 0.04 × 10²¹ V/m² where it is small.", "The remaining notes are on the crystal's structure and ground state.", "Another structure of this formula, one built by analogy in space group P6_3/mmc, lies 11 meV per atom below the crystal."]}, "run_times": {"this_property": ["r²SCAN single point with electric field gradients (4 atoms, 17,150 k-points): 15 s on 16 vCPUs (AMD EPYC).", "r²SCAN single point with electric field gradients (4 atoms, 6,250 k-points): 30 s on 4 vCPUs (Intel Xeon).", "r²SCAN single point (4 atoms, 3,200 k-points): 22 s on 4 vCPUs (Intel Xeon).", "Together these used 7.5 vCPU-minutes."]}}